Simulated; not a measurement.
{"formula": "NaNbO3", "space_group": "Pbcm", "property": "relaxed structure and ground state", "method": {"name": "r²SCAN+D3", "program": "dft", "in_general": "The crystal is relaxed with density functional theory in a plane-wave PAW code, using r²SCAN+D3, with spin. That is r²SCAN, a meta-GGA functional, with the D3(BJ) correction for dispersion forces. DFT starts from a learned potential's guess (PET-MAD or PET-OMat) where that lies near the starting structure, and from the starting structure too where the guess goes far. A few collinear magnetic orders are tried wherever a moment survives, and the relaxation keeps the starting symmetry unless such an order lowers it. All this is at 0 K, for perfectly ordered crystals, without zero-point energy, spin–orbit coupling or a Hubbard U. D3 adds an attraction between pairs of atoms, whose strength goes by their elements and their numbers of neighbours. It is used with Becke–Johnson damping and without its three-body term. D4 has one, but its pair terms differ too, since they depend on charges and have other fitted numbers. In the binding between layers, chains or molecules, that difference outweighed the triples in about half of 38 crystals that we compared. For some elements the pairs' strength can change abruptly with the number of neighbours, which put steps of up to 75 meV per atom in the energies of their measured crystals as we scaled the cells. Such steps turned up with Cr, Mn, Fe, Co, Ni, Ge, Mo, Tc, Ru, Pd, In, Sn, W, Re, Tl and Pb, though seldom with some of them."}, "values": {"volume_Å3_per_atom": 11.71, "density_g_per_cm3": 4.65, "formation_energy_eV_per_atom": -2.765, "band_gap_eV": 2.93, "least_direct_gap_eV": 2.94, "magnetic_order": "none"}, "structure": {"cell": {"a": 5.479, "b": 5.554, "c": 15.395}, "sites": [["Na", "4c", 0.2571, 0.25, 0], ["Na", "4d", 0.2603, 0.203, 0.25], ["Nb", "8e", 0.244, 0.7248, 0.1253], ["O", "4c", 0.6796, 0.25, 0], ["O", "4d", 0.1772, 0.7757, 0.25], ["O", "8e", 0.0419, 0.0447, 0.1071], ["O", "8e", 0.4575, 0.0352, 0.6438]], "relaxed_in": "r²SCAN+D3", "starting_structure": "a measured one from the Crystallography Open Database", "before_relaxation": {"space_group": "Pbcm", "cell": {"a": 5.501, "b": 5.562, "c": 15.537}, "sites": [["Na", "4c", 0.229, 0.25, 0], ["Na", "4d", 0.229, 0.217, 0.25], ["Nb", "8e", 0.2531, 0.7344, 0.1251], ["O", "4c", 0.678, 0.25, 0], ["O", "4d", 0.213, 0.778, 0.25], ["O", "8e", 0.035, 0.022, 0.113], ["O", "8e", 0.477, 0.051, 0.651]]}}, "measured": ["Measured at an unlisted temperature: a = 5.501 Å, b = 5.562 Å and c = 15.537 Å (Mishchuk et al., Inorganic Materials, 2004; COD 9014348). The relaxed volume is 1.4% smaller. In the measured cell, the relaxed fractional coordinates put every atom within 0.20 Å of its measured place."], "notes_on_the_results": {"notes": ["Relaxed NaNbO₃: space group Pbcm, 40 atoms in the primitive cell, 11.71 Å³ per atom, 4.65 g/cm³", "Neighbours: Na1 has 9 O (3 at 2.31 to 2.33 and 6 at 2.74 to 2.84 Å) [3 more O at 3.14 to 3.16 Å]. Na2 has 8 O at 2.42 to 2.65 Å [1 more O at 3.11 Å]. Nb has 6 O at 1.88 to 2.13 Å [NbO₆ octahedron, uneven bonds, angles 84 to 98°]. O1 has 2 Nb at 1.98 Å (156° apart) and 3 Na (1 at 2.31 and 2 at 2.80 Å). O2 has 2 Nb at 1.98 Å (153° apart) and 2 Na at 2.42 and 2.43 Å. O3 has 2 Nb at 1.88 and 2.11 Å (150° apart) and 3 Na (1 at 2.33, 1 at 2.65 and 1 at 2.84 Å). O4 has 2 Nb at 1.88 and 2.13 Å (160° apart) and 3 Na (1 at 2.44, 1 at 2.61 and 1 at 2.74 Å). The shortest Na–Nb distance is 3.27 Å, Na–Na 3.82 Å and Nb–Nb 3.84 Å.", "DFT ends in this structure both from the starting structure and from a learned potential's guess.", "Formation energy: −2.765 eV per atom, from bcc Na (space group Im-3m), bcc Nb (space group Im-3m) and O₂ molecules.", "Magnetism: no moments survive from a start with parallel spins.", "Band gap (r²SCAN+D3): 2.93 eV, indirect, from the zone-boundary point k = (0.5, 0.5, 0) to Γ. The least direct gap is 2.94 eV, at Γ. Here k is in the reciprocal axes of the conventional cell."]}, "run_times": {"this_calculation": ["The learned potential PET-MAD, first guess at the structure, which DFT may not use (40 atoms): 10 s on 4 vCPUs (AMD EPYC).", "r²SCAN+D3 single point, 2 runs (40 atoms, 18 k-points, spin-polarised): 29 s each on 4 vCPUs (AMD EPYC).", "r²SCAN+D3 single point (40 atoms, 100 k-points): 23 s on 16 vCPUs (Intel Xeon).", "r²SCAN+D3 relaxation, 2 runs (40 atoms): 19 s (18 k-points, 5 steps) and 51 s (12 k-points, 8 steps) on 16 vCPUs (Intel Xeon).", "r²SCAN+D3 single point with band energies, 2 runs (40 atoms, 18 k-points): 29 s (bands at 48 k-points) and 62 s (bands at 38 k-points) on 16 vCPUs (Intel Xeon).", "s-dftd3, D3 dispersion energies at several volumes (40 atoms): 2 s on 4 vCPUs (AMD EPYC).", "Together these used 54 vCPU-minutes."]}}